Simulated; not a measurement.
{"formula": "LaMgCu5", "space_group": "Pnma", "property": "Bader charges", "method": {"name": "r²SCAN, with Bader's analysis of the density", "program": "our DFT code", "known_error": "In our tests on over 100 crystals, our DFT code's and VASP's mean charges of an element differed by 0.01 e in the median, and by about 0.3 e at most, in perchlorates, where our DFT code's match a calculation with all the electrons."}, "notes": ["Sites are numbered by element in the order of the structure's list, and are given only where an element's atoms differ by 0.05 e or more.", "A Bader charge is not an oxidation state: in a salt it's usually smaller, and in an alloy it also counts how the atoms share the space.", "Our own script averages the atoms' charges, and gives any maximum of the density on a bond between two like atoms of a non-metal or metalloid to those atoms.", "Electrons between the atoms, as in an electride, count as an atom's unless the density has a maximum there."], "structure": {"cell": {"a": 8.39, "b": 5.079, "c": 10.522}, "sites": [["La", "4c", 0.2453, 0.25, 0.0607], ["Mg", "4c", 0.361, 0.25, 0.3632], ["Cu", "4c", 0.0827, 0.25, 0.5155], ["Cu", "4c", 0.1825, 0.25, 0.7428], ["Cu", "4c", 0.4475, 0.25, 0.6132], ["Cu", "8d", 0.069, 0.0011, 0.3134]], "relaxed_in": "r²SCAN", "starting_structure": "a calculated one from the Alexandria database"}, "values": {"mean_charges_e": {"La": 1.38, "Mg": 1.49, "Cu": -0.58}, "charges_of_unlike_sites_e": {"Cu1": -0.45, "Cu2": -0.5, "Cu3": -0.9, "Cu4": -0.51}, "mean_basin_volumes_Å3": {"La": 21.4, "Mg": 6.7, "Cu": 16.8}}, "ground_state": {"method": "r²SCAN", "program": "our DFT code", "energy_above_hull_meV_per_atom": 0, "magnetic_order": "none"}, "run_times": {"this_property": ["Our DFT code, r²SCAN single point with Bader charges (28 atoms, 200 k-points): 77 s on 16 vCPUs (Intel Xeon)."]}}